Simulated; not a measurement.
{"formula": "Tl2PbMo2O8", "space_group": "R-3m", "property": "refractive index and optical absorption", "method": {"name": "r²SCAN by independent particles, moved to HSE06's gap, without excitons, local fields, phonons or spin–orbit coupling", "program": "dft", "known_error": "In our tests on 54 crystals with direct gaps over 1.2 eV, it missed the refractive index measured below the gap by 3% on average, while Abbe numbers were about a quarter too high, and absorption near the edge was often only half the measured."}, "notes": ["If p, d or f levels of Tl and Pb form a band edge, spin–orbit coupling mixes them, which can shrink the spread between polarisations.", "The onsets share the error of HSE06's gap. In our tests on 35 oxides of early transition metals to which it gave over 4 eV, HSE06's gap was always wider than the measured one, mostly an edge of absorption, by 1.0 eV on average.", "Coordinates of k are in the reciprocal axes of the conventional cell.", "The remaining notes are on the crystal's structure and ground state.", "In a wide-gap oxide of Ti, V, Nb, Ta, Mo or W, the gap in r²SCAN is typically 0 to 15% below the measured edge of absorption, by our tests.", "With spin–orbit coupling a gap in r²SCAN is usually too narrow, so it needn't be nearer the real one than the gap without."], "caution": "Some of these results are doubtful; see the notes after them.", "structure": {"cell": {"a": 6.05, "c": 21.601}, "sites": [["Tl", "6c", 0, 0, 0.1922], ["Pb", "3a", 0, 0, 0], ["Mo", "6c", 0, 0, 0.3948], ["O", "6c", 0, 0, 0.314], ["O", "18h", 0.1612, 0.8388, 0.5794]], "relaxed_in": "r²SCAN", "starting_structure": "a calculated one from the Materials Cloud three-dimensional crystals database, as copied in the data set Massive Atomic Diversity"}, "values": {"refractive_index_at_long_wavelengths": 2.15, "electronic_permittivity": 4.63, "refractive_index_at_589_nm": 2.22, "refractive_index_at_589_nm_by_polarisation": {"across c": 2.23, "along c": 2.21}, "birefringence_at_long_wavelengths": 0.014, "birefringence_at_589_nm": 0.029, "abbe_number": 22, "onset_of_direct_absorption_at_1_per_μm_eV": 4.36, "onset_above_band_gap_eV": 0.03, "onset_of_direct_absorption_at_10_per_μm_eV": 4.42, "direct_absorption_at_589_nm_per_μm": 0, "efficiency_of_an_ideal_solar_cell_0.5_μm_thick_by_direct_absorption_percent": 0.0}, "ground_state": {"method": "r²SCAN", "program": "dft", "energy_above_hull_meV_per_atom": 25, "magnetic_order": "none"}, "notes_on_the_results": {"notes": ["Every transition is moved up by 0.76 eV, which makes the least direct gap 4.36 eV, as in HSE06. The band gap in HSE06 is 4.34 eV, and without phonons nothing is absorbed between the two.", "The transition across r²SCAN's least direct gap, at the zone-boundary point k = (0, 0, 1.5), is allowed: its Kane energy 2|p|²/m is 2.19 eV, as a mean over polarisations (3.3 across c and 0.00 along c). That is summed over the 2 transitions within about 0.03 eV of the lowest.", "Some polarisation reaches 1 per μm at 4.36 eV, and at 4.75 eV all of them do, a spread of 0.39 eV. By axis, it is first reached at 4.36 eV across c and 4.75 eV along c.", "Up to 11 eV, the mean ε₂, smoothed, has peaks of 8.3 at 6.3 eV and 8.1 at 8.3 eV.", "Spin–orbit coupling, which is left out, narrows the least direct gap by 0.44 eV, and may move the onsets by as much."]}, "run_times": {"this_property": ["HSE06 single point with band energies (13 atoms, 25 k-points, bands at 5 k-points): 15 s on 16 vCPUs (AMD EPYC).", "r²SCAN single point with independent-particle optics, 2 runs (13 atoms, 108 k-points): 16 s (1 k-point for the optics, 36 empty bands) and 8.9 min (56 empty bands) on 4 vCPUs (AMD EPYC).", "Together these used 41 vCPU-minutes."]}}